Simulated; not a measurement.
{"formula": "Rb2LaScS4", "space_group": "P2/m", "property": "Bader charges", "method": {"name": "r²SCAN+rVV10, with Bader's analysis of the density", "program": "our DFT code", "known_error": "In our tests on over 100 crystals, our DFT code's and VASP's mean charges of an element differed by 0.01 e in the median, and by about 0.3 e at most, in perchlorates, where our DFT code's match a calculation with all the electrons."}, "notes": ["A Bader charge is not an oxidation state: in a salt it's usually smaller, and in an alloy it also counts how the atoms share the space.", "Our own script averages the atoms' charges, and gives any maximum of the density on a bond between two like atoms of a non-metal or metalloid to those atoms.", "The remaining notes are on the crystal's structure and ground state.", "The gap in r²SCAN+rVV10 is typically 20 to 30% too narrow, by our tests."], "structure": {"cell": {"a": 7.057, "b": 4.069, "c": 7.941, "beta": 107.07}, "sites": [["Rb", "1a", 0, 0, 0], ["Rb", "1e", 0.5, 0.5, 0], ["La", "1f", 0, 0.5, 0.5], ["Sc", "1g", 0.5, 0, 0.5], ["S", "2m", 0.2566, 0, 0.696], ["S", "2n", 0.2909, 0.5, 0.3122]], "relaxed_in": "r²SCAN+rVV10", "starting_structure": "a calculated one from the Alexandria database"}, "values": {"mean_charges_e": {"Rb": 0.79, "La": 1.9, "Sc": 1.91, "S": -1.35}, "mean_basin_volumes_Å3": {"Rb": 27.5, "La": 20.9, "Sc": 10.9, "S": 32.8}}, "ground_state": {"method": "r²SCAN+rVV10", "program": "our DFT code", "energy_above_hull_meV_per_atom": 43, "magnetic_order": "none"}, "run_times": {"this_property": ["Our DFT code, r²SCAN+rVV10 single point with Bader charges (8 atoms, 168 k-points): 12 s on 4 vCPUs (AMD EPYC)."]}}